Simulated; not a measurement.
{"material": "amorphous SiO₂/largely crystalline HfO₂ with an oxide layer of Ac, at 10.9×10¹⁴ cations/cm²", "family": "thinner and thicker dipole layers between amorphous silica and largely crystalline hafnia", "design": {"dopant": "Ac", "codopant": null, "share": 50, "cations": 12}, "added_cations_1e14_per_cm2": {"Ac": 10.88}, "method": "Learned potentials made this structure. NEP89 quenched the two films, and PET-MAD relaxed them, and then, with every mass set to 25 u, melted the middle of the stack at 5000 K, held it at 3200 K for 4.5 ps, cooled it to 1400 K in 9 ps and then to 100 K, and relaxed it. r²SCAN at 500 eV (PAW, Γ point, dipole correction) then relaxed it for up to 12 steps, towards 0.12 eV/Å. Atoms tagged 0 stayed where the potentials put them, and those tagged 2 moved as one body. The undoped stacks' and crystalline oxides' values were calculated beforehand in the DFT code, with the same PAW files. A threshold shift is the vacuum step of a blank, which is the same stack with a layer of HfO₂, less this stack's. The blank's layer has as many cations as this one. What HSE06 adds to the blank is taken from a blank with eight. No cell was tested for whether bonds still join the silica to the hafnia.", "check_against_measurements": "At this dose the method failed its check. With La, Al and Y, mean shifts from the blank were 0.37 V off, where predicting no shift gives 0.29, though the three came out in the measured order. From the stack with no layer, which wasn't the check's zero, they were 0.20 V off. The measured values were interpolated or scaled from other doses, and the other elements and quantities are unchecked at this one. No measured shift was compared for Ac.", "limits": "There is no silicon channel, gate metal or fixed charge, and the layer was put at the interface by hand. The potentials have no explicit long-range electrostatics. PET-MAD's energies favour large dipoles more than r²SCAN's do, so it probably exaggerates differences between layers. The slab's free faces can set its gap. The melt's height is fixed by an assumed volume for each oxide, which the added thickness mostly repeats.", "note": "This is one small glass. Its step scatters from glass to glass by 0.6 to 1.2 V, depending on the layer, so only the mean of many is a prediction. A state's shares are as the DFT code divides it among the atoms, and another division would give other shares.", "zero_of_the_shifts": "The blank only adds HfO₂ to HfO₂, which should shift nothing, yet its vacuum step lies 0.41 ± 0.05 V from that of the stack with no layer, for an unknown cause. So the zero of these shifts is unsure by about that much, and those from the blank were mostly more negative than the measured ones.", "threshold_shift_of_all_cells_V": {"mean": -0.761, "standard_error": 0.081, "cells": 127, "mean_from_the_stack_with_no_layer": -0.349}, "r2SCAN": {"vacuum_step_hafnia_less_silica_eV": -0.825, "slab_gap_eV": 3.891, "highest_filled_state_shares": {"O": 0.9, "Si": 0.01, "Hf": 0.01, "Ac": 0.09}, "lowest_empty_state_shares": {"O": 0.4, "Si": 0.0, "Hf": 0.6, "Ac": 0.0}, "threshold_shift_V": -0.187, "largest_force_left_eV_per_angstrom": 0.2, "dopants": {"Ac": {"effective_coordination_number": 5.57, "oxygen_bond_angstrom": 2.531, "share_of_its_oxygens_on_Si": 0.55, "share_of_its_oxygens_on_Hf": 0.4}}, "Si_O_Si_bridges": 38, "oxygens_on_one_Si": 20, "O_O_bonds": 0}, "structure_from_the_learned_potentials": {"cell_angstrom": [10.5, 10.5, 32.0], "elements": "O O Si O O O O O O Si Si O Si Si Si O O O Si O O O Si O O O Si Si O O Si O O O Si O Si O O Si O O O O O Si O Si O Si Si O O Si Si Si O O O O O Si O O O O Si Si O O O O Hf O O Hf Hf O O Hf O O O Hf O O O O O O O O O Hf O O O Hf Hf O O Hf O Hf O O Hf O Hf O Hf O O O Hf O Hf Hf O O O O O Hf Hf O Hf Hf Hf Hf O O O O O O Hf O O O O Hf O O Ac O O O O Ac O Ac Ac O O O O O O Ac O Ac O Ac Ac O Ac O O O O Ac Ac Ac", "tags": "011110111000001011111011111000010110111000100010011000110110111011010101211221211111222112112222112221111222212121111222221121121111112211222222111111111111111111111111111111", "positions_angstrom": [[4.499, 5.243, 8.259], [1.894, 2.584, 10.025], [2.31, 0.297, 17.647], [6.553, 2.147, 15.697], [5.608, 9.208, 14.922], [5.368, 9.921, 8.089], [4.004, 2.179, 15.525], [8.407, 0.003, 10.982], [10.045, 9.216, 12.588], [0.792, 3.009, 8.91], [7.914, 2.068, 6.635], [8.447, 5.785, 8.769], [2.76, 0.124, 5.895], [0.438, 2.083, 6.125], [8.539, 6.612, 10.157], [2.792, 8.955, 5.482], [2.016, 8.571, 12.009], [9.205, 8.084, 10.234], [0.966, 8.655, 13.292], [4.94, 7.267, 12.29], [2.558, 0.607, 11.707], [0.823, 3.657, 5.74], [6.311, 7.896, 11.71], [6.128, 1.192, 10.081], [6.051, 9.314, 11.007], [9.397, 5.593, 11.072], [0.155, 3.045, 13.696], [3.788, 9.513, 8.282], [1.086, 4.467, 8.191], [6.609, 2.054, 5.63], [2.963, 7.455, 6.312], [5.568, 4.797, 12.742], [4.731, 3.863, 6.005], [0.518, 7.429, 14.199], [4.963, 6.094, 13.483], [4.02, 1.155, 5.476], [2.435, 2.251, 11.528], [0.549, 9.975, 10.327], [6.989, 6.796, 10.702], [8.201, 5.135, 7.312], [9.337, 1.757, 5.882], [6.716, 5.608, 6.743], [1.523, 9.85, 14.238], [8.079, 3.522, 7.339], [2.84, 0.066, 7.514], [6.01, 0.874, 8.505], [3.868, 2.902, 11.668], [5.057, 2.26, 6.163], [9.622, 5.495, 6.541], [9.149, 3.971, 10.999], [6.798, 0.252, 11.286], [3.342, 8.028, 7.789], [1.396, 0.926, 5.435], [5.08, 5.308, 6.73], [2.083, 9.767, 10.885], [5.228, 2.413, 16.6], [7.493, 1.018, 7.826], [9.608, 3.535, 12.514], [3.428, 10.138, 16.647], [1.676, 6.366, 6.329], [3.568, 5.928, 14.198], [6.736, 8.113, 14.533], [9.941, 3.206, 9.817], [4.261, 6.503, 5.932], [3.267, 9.539, 9.83], [7.286, 8.218, 12.984], [0.707, 5.04, 6.679], [9.649, 9.451, 11.018], [0.707, 1.94, 7.707], [1.486, 2.604, 12.823], [5.08, 1.998, 7.776], [6.453, 0.899, 12.691], [9.148, 4.695, 25.026], [6.055, 9.898, 22.799], [9.213, 10.092, 22.917], [3.896, 2.108, 26.132], [7.396, 2.109, 26.134], [7.302, 2.923, 19.592], [5.645, 6.057, 26.507], [0.054, 8.695, 22.279], [9.804, 1.882, 14.431], [5.448, 4.79, 22.886], [9.16, 7.212, 22.452], [8.941, 6.897, 19.319], [0.392, 8.831, 24.75], [9.149, 3.252, 26.556], [3.896, 8.83, 24.747], [7.206, 0.213, 20.553], [5.762, 7.125, 21.921], [3.9, 6.109, 24.548], [7.193, 8.037, 19.622], [4.127, 1.219, 21.342], [7.39, 8.829, 24.749], [9.141, 9.943, 25.033], [7.394, 6.11, 24.548], [9.142, 0.809, 26.506], [2.444, 2.443, 22.829], [0.391, 5.552, 22.369], [5.644, 9.947, 25.036], [7.4, 3.58, 24.74], [2.145, 3.25, 26.55], [0.698, 1.728, 22.558], [4.51, 3.417, 20.364], [2.859, 10.322, 20.946], [8.995, 4.684, 22.863], [0.396, 6.111, 24.547], [5.649, 4.697, 25.025], [5.645, 0.812, 26.513], [0.393, 7.354, 26.136], [1.668, 10.083, 22.687], [3.894, 7.355, 26.136], [3.401, 5.861, 20.517], [9.14, 8.498, 26.561], [6.206, 2.273, 22.153], [8.979, 3.706, 20.693], [1.54, 7.293, 22.155], [7.426, 6.118, 22.492], [0.394, 2.107, 26.13], [2.144, 6.055, 26.503], [3.898, 3.579, 24.738], [2.144, 0.808, 26.503], [0.392, 0.86, 24.547], [4.903, 10.092, 19.654], [7.527, 0.849, 22.484], [7.391, 7.354, 26.137], [8.52, 0.6, 17.29], [4.33, 3.045, 22.421], [2.144, 9.942, 25.031], [5.879, 8.983, 21.031], [3.626, 6.612, 22.318], [2.329, 5.028, 22.909], [9.112, 1.94, 21.735], [0.452, 3.626, 21.618], [10.165, 7.464, 17.866], [3.902, 0.86, 24.549], [2.144, 8.498, 26.559], [5.694, 1.65, 19.966], [10.245, 8.711, 20.355], [7.392, 0.86, 24.55], [0.396, 3.58, 24.736], [5.641, 8.501, 26.565], [2.148, 4.694, 25.025], [9.145, 6.057, 26.505], [5.647, 3.254, 26.551], [5.6, 5.415, 19.15], [7.575, 3.652, 10.958], [2.297, 9.846, 19.029], [8.15, 5.613, 18.009], [6.067, 6.625, 14.606], [2.124, 7.309, 18.913], [7.688, 5.388, 20.653], [9.59, 6.232, 15.755], [3.811, 0.154, 14.213], [0.762, 0.123, 17.16], [3.761, 8.549, 21.417], [8.289, 4.396, 15.234], [2.543, 1.848, 18.031], [5.445, 1.473, 17.919], [0.623, 4.157, 14.768], [9.697, 0.341, 19.3], [10.311, 5.69, 20.347], [5.667, 9.247, 17.5], [2.014, 5.202, 17.785], [8.282, 3.084, 17.225], [1.958, 3.507, 19.574], [4.484, 7.336, 18.165], [7.174, 3.156, 13.561], [9.969, 3.0, 19.089], [1.186, 1.116, 20.701], [7.977, 8.248, 15.549], [5.115, 3.955, 17.13], [5.294, 4.152, 10.22], [2.83, 4.398, 15.749], [9.697, 10.243, 15.432]]}, "structure_after_r2SCAN": {"cell_angstrom": [10.5, 10.5, 32.0], "elements": "O O Si O O O O O O Si Si O Si Si Si O O O Si O O O Si O O O Si Si O O Si O O O Si O Si O O Si O O O O O Si O Si O Si Si O O Si Si Si O O O O O Si O O O O Si Si O O O O Hf O O Hf Hf O O Hf O O O Hf O O O O O O O O O Hf O O O Hf Hf O O Hf O Hf O O Hf O Hf O Hf O O O Hf O Hf Hf O O O O O Hf Hf O Hf Hf Hf Hf O O O O O O Hf O O O O Hf O O Ac O O O O Ac O Ac Ac O O O O O O Ac O Ac O Ac Ac O Ac O O O O Ac Ac Ac", "tags": "011110111000001011111011111000010110111000100010011000110110111011010101211221211111222112112222112221111222212121111222221121121111112211222222111111111111111111111111111111", "positions_angstrom": [[4.499, 5.243, 8.259], [1.94, 2.614, 9.987], [2.659, 0.182, 17.306], [6.966, 1.905, 15.689], [5.869, 9.004, 14.738], [5.368, 9.921, 8.089], [4.525, 2.025, 15.133], [8.469, -0.012, 10.844], [10.175, 9.248, 12.432], [0.792, 3.009, 8.91], [7.914, 2.068, 6.635], [8.447, 5.785, 8.769], [2.76, 0.124, 5.895], [0.438, 2.083, 6.125], [8.512, 6.528, 10.191], [2.792, 8.955, 5.482], [2.01, 8.364, 11.717], [9.168, 7.999, 10.224], [1.062, 8.487, 13.058], [4.959, 7.349, 12.304], [2.325, 0.489, 11.627], [0.823, 3.657, 5.74], [6.358, 7.836, 11.65], [6.146, 1.159, 10.07], [6.146, 9.255, 10.928], [9.352, 5.493, 11.102], [0.154, 2.883, 13.654], [3.788, 9.513, 8.282], [1.086, 4.467, 8.191], [6.609, 2.054, 5.63], [2.963, 7.455, 6.312], [5.296, 4.766, 12.61], [4.731, 3.863, 6.005], [0.487, 7.278, 13.89], [4.923, 6.104, 13.428], [4.02, 1.155, 5.476], [2.424, 2.122, 11.485], [0.536, 9.829, 10.061], [6.933, 6.685, 10.641], [8.201, 5.135, 7.312], [9.337, 1.757, 5.882], [6.716, 5.608, 6.743], [1.746, 9.569, 14.041], [8.079, 3.522, 7.339], [2.84, 0.066, 7.514], [6.01, 0.874, 8.505], [3.939, 2.547, 11.655], [5.057, 2.26, 6.163], [9.622, 5.495, 6.541], [9.104, 3.867, 11.017], [6.879, 0.198, 11.223], [3.342, 8.028, 7.789], [1.396, 0.926, 5.435], [5.08, 5.308, 6.73], [2.021, 9.664, 10.738], [5.557, 2.25, 16.417], [7.493, 1.018, 7.826], [9.555, 3.336, 12.501], [3.749, 10.02, 16.294], [1.676, 6.366, 6.329], [3.6, 6.03, 14.277], [6.947, 7.864, 14.378], [9.941, 3.172, 9.808], [4.261, 6.503, 5.932], [3.328, 9.566, 9.815], [7.467, 8.053, 12.824], [0.707, 5.04, 6.679], [9.677, 9.399, 10.893], [0.707, 1.94, 7.707], [1.51, 2.606, 12.746], [5.08, 1.998, 7.776], [6.538, 0.787, 12.648], [9.747, 4.429, 24.76], [6.614, 9.615, 22.564], [9.784, 9.844, 22.661], [4.495, 1.842, 25.866], [7.995, 1.843, 25.868], [7.88, 2.608, 19.301], [6.244, 5.792, 26.241], [0.633, 8.423, 22.035], [9.963, 1.663, 14.446], [6.143, 4.496, 22.672], [9.722, 6.945, 22.161], [9.513, 6.677, 19.123], [0.991, 8.566, 24.484], [9.748, 2.987, 26.29], [4.495, 8.565, 24.481], [7.736, -0.04, 20.334], [6.278, 6.852, 21.675], [4.499, 5.843, 24.282], [7.798, 7.794, 19.481], [4.481, 1.178, 20.965], [7.989, 8.564, 24.483], [9.74, 9.678, 24.767], [7.993, 5.845, 24.282], [9.741, 0.543, 26.24], [2.974, 2.18, 22.697], [0.956, 5.273, 22.08], [6.243, 9.682, 24.77], [8.0, 3.315, 24.474], [2.744, 2.985, 26.284], [1.259, 1.473, 22.284], [5.15, 3.327, 20.153], [3.412, 10.112, 20.621], [9.586, 4.437, 22.63], [0.996, 5.846, 24.281], [6.248, 4.431, 24.759], [6.244, 0.546, 26.247], [0.992, 7.088, 25.87], [2.24, 9.829, 22.418], [4.494, 7.089, 25.87], [3.888, 5.69, 20.175], [9.739, 8.233, 26.295], [6.649, 1.945, 21.952], [9.539, 3.439, 20.372], [2.104, 7.027, 21.968], [7.946, 5.82, 22.214], [0.994, 1.842, 25.864], [2.743, 5.79, 26.237], [4.498, 3.314, 24.472], [2.743, 0.543, 26.237], [0.991, 0.594, 24.281], [5.422, 9.938, 19.526], [8.07, 0.606, 22.216], [7.99, 7.089, 25.871], [8.705, 0.118, 17.177], [4.824, 2.871, 22.16], [2.743, 9.677, 24.765], [6.422, 8.721, 20.777], [4.149, 6.403, 21.96], [2.959, 4.74, 22.612], [9.635, 1.716, 21.5], [1.019, 3.358, 21.355], [10.571, 7.384, 17.623], [4.501, 0.594, 24.283], [2.743, 8.232, 26.293], [6.21, 1.485, 19.758], [10.908, 8.445, 20.119], [7.991, 0.595, 24.284], [0.996, 3.315, 24.47], [6.24, 8.236, 26.299], [2.747, 4.429, 24.759], [9.744, 5.792, 26.239], [6.246, 2.989, 26.285], [6.179, 5.276, 18.772], [7.53, 3.583, 10.936], [2.834, 9.771, 18.702], [8.723, 5.35, 17.845], [6.238, 6.396, 14.396], [2.681, 7.168, 18.51], [8.23, 5.094, 20.413], [9.843, 6.023, 15.606], [4.076, -0.092, 13.923], [1.08, -0.074, 16.959], [4.289, 8.323, 21.139], [8.381, 4.241, 15.055], [2.836, 1.787, 17.478], [5.643, 1.345, 17.783], [0.648, 3.962, 14.754], [10.129, 0.048, 19.101], [10.884, 5.417, 20.09], [6.197, 9.295, 17.232], [2.374, 5.011, 17.502], [8.924, 2.741, 16.855], [2.507, 3.321, 19.29], [5.084, 7.284, 17.977], [7.009, 3.138, 13.557], [10.538, 2.723, 18.825], [1.718, 0.875, 20.444], [8.157, 7.962, 15.427], [5.346, 3.801, 16.862], [5.205, 4.067, 10.23], [3.031, 4.045, 15.473], [9.97, 9.874, 15.281]]}, "run_times": ["melt and quench of 2 cells with the learned potential PET-MAD, 64 runs (174 atoms): 2,699 to 5,147 s each on 4 vCPUs (AMD EPYC, Intel Xeon).", "r²SCAN relaxation, 128 runs (174 atoms): 419 to 4,135 s each on 16 vCPUs (AMD EPYC, Intel Xeon).", "a step, with no result as it stopped with an error, 8 runs: 7 to 9 s each on 16 vCPUs (AMD EPYC, Intel Xeon)."]}